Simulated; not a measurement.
{"formula": "Rb3Ho2BiS6", "space_group": "C2/m", "property": "band gap", "method": {"name": "HSE06, without phonons or spin–orbit coupling", "program": "our DFT code", "known_error": "In our tests on 56 compounds of Tl, Pb or Bi, HSE06 without spin–orbit coupling missed the measured gap by 0.5 eV on average, and was usually too wide."}, "notes": ["Spin–orbit coupling, which is left out, may narrow this gap.", "In our tests on 266 insulators with bismuth, it took 0.45 eV off the gap in the median, and up to 1.7.", "HSE06's band edges were sought on its k-mesh, at points where the ground state's bands lie at or near their edges, and where its own levels pointed to a narrower gap. So a place that symmetry doesn't fix is usually taken from those bands, and is only rough.", "Real 4f levels can lie within the gap, and absorb light below it.", "The gap with spin–orbit coupling isn't calculated, since our PAW files with 4f electrons in the core are only scalar-relativistic.", "Coordinates of k are in the reciprocal axes of the conventional cell.", "The remaining notes are on the crystal's structure and ground state.", "Ho is calculated as trivalent, with its 4f electrons held in the core, so their moment and levels are left out. Its PAW file is pslibrary's, regenerated with an added f projector that was set by agreement with VASP."], "values": {"band_gap_eV": 3.51, "gap_type": "indirect", "valence_top_at": "near k = (0.24, 0.03, −0.13)", "conduction_bottom_at": "zone-boundary point k = (0, 1, 0)", "least_direct_gap_eV": 3.87, "least_direct_gap_at": "near k = (0.37, 0.37, −0.42)", "band_gap_with_spin_orbit_eV": null}, "structure": {"cell": {"a": 7.037, "b": 12.185, "c": 7.953, "beta": 107.15}, "sites": [["Rb", "2a", 0, 0, 0], ["Rb", "4g", 0, 0.3364, 0], ["Ho", "4h", 0, 0.167, 0.5], ["Bi", "2d", 0, 0.5, 0.5], ["S", "4i", 0.2219, 0, 0.6948], ["S", "8j", 0.2369, 0.3285, 0.696]], "relaxed_in": "r²SCAN+rVV10", "starting_structure": "a calculated one from the Alexandria database"}, "ground_state": {"method": "r²SCAN+rVV10", "program": "our DFT code", "energy_above_hull_meV_per_atom": 0, "band_gap_eV": 2.99, "magnetic_order_without_4f_moments": "none"}, "run_times": {"this_property": ["Our DFT code, HSE06 single point with band energies (12 atoms, 30 k-points, bands at 7 k-points): 3.5 min on 16 vCPUs (Intel Xeon)."]}}